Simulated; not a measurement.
{"formula": "La2ZnIn3", "space_group": "Cm", "property": "relaxed structure and formation energy", "method": {"name": "r²SCAN", "program": "dft", "known_error": "On alloys and other crystals with few anions or none in our tests, it missed measured formation enthalpies by 0.05 eV per atom and volumes by 1.5% on average. Its competing phases and elements may have used any of our builds. Put on one zero, their energies agreed within 0.13 meV per atom in nine of ten, but about one magnetic run in fifty ended in another state."}, "notes": ["A learned potential took the relaxation's first steps, and DFT finished it. No distortion of lower symmetry was looked for, except any that an order of spins or orbitals brings, so the crystal may be unstable against one.", "The hull is built from a list of measured and predicted phases of these elements, in the same method. Most of those were relaxed by a learned potential and then loosely by DFT, which in a few left the potential's cell as it was.", "The states at the Fermi level are averaged over about 0.1 eV.", "A label such as La1 counts that element's sites, in the structure's order.", "The formation energy is relative to double hcp La, hcp Zn and tetragonal In.", "Our list of phases has no other structure of this formula, so none was compared.", "r²SCAN can give a metal moments that are too large, or that the real one lacks, and can choose the wrong order."], "values": {"formation_energy_eV_per_atom": -0.622, "energy_above_hull_meV_per_atom": 13, "cohesive_energy_eV_per_atom": 3.38, "band_gap_eV": 0.0, "states_at_fermi_level_per_eV_per_atom": 0.34, "unenhanced_sommerfeld_coefficient_mJ_per_K2_per_mol_of_atoms": 0.8, "density_g_per_cm3": 7.08, "volume_Å3_per_atom": 26.89, "magnetic_order": "ferromagnetic", "kind_of_order_is_decided_in_this_method": true, "net_moment_μB_per_formula_unit": 1.05, "dimensions_of_bonding": 3, "is_polar": true, "nearest_neighbours_Å": {"Zn–In": 2.77, "In–In": 2.91, "La–In": 3.33}, "neighbours": {"La1": "9 In at 3.34 to 3.57 Å, 3 Zn (1 at 3.39 and 2 at 3.65 Å) and 2 La at 3.98 and 4.00 Å", "La2": "9 In at 3.33 to 3.65 Å, 3 Zn (2 at 3.33 and 1 at 3.50 Å) and 2 La at 3.98 and 4.00 Å", "Zn": "4 In (3 at 2.77 and 1 at 3.06 Å) and 6 La at 3.33 to 3.65 Å", "In1": "3 In (2 at 2.91 and 1 at 2.92 Å), 1 Zn at 3.06 Å and 6 La at 3.33 to 3.57 Å", "In2": "1 Zn at 2.77 Å, 3 In (2 at 2.91 and 1 at 3.31 Å) and 6 La at 3.34 to 3.65 Å", "In3": "2 Zn at 2.77 Å, 2 In at 2.92 and 3.31 Å and 6 La at 3.39 to 3.58 Å"}, "lowest_mixture_of_other_formulas": [{"formula": "LaIn2", "space_group": "Imma", "share_of_atoms": 0.5, "formation_energy_eV_per_atom": -0.67, "structure_is_from": "the Materials Project"}, {"formula": "LaZnIn", "space_group": "P6_3mc", "share_of_atoms": 0.5, "formation_energy_eV_per_atom": -0.6, "structure_is_from": "our own calculations"}], "energy_above_that_mixture_meV_per_atom": 13}, "structure": {"cell": {"a": 11.519, "b": 4.872, "c": 7.902, "beta": 133.3}, "sites": [["La", "2a", 0, 0, 0], ["La", "2a", 0.0668, 0, 0.5656], ["Zn", "2a", 0.3638, 0, 0.5521], ["In", "2a", 0.3708, 0, 0.1722], ["In", "2a", 0.6818, 0, 0.9658], ["In", "2a", 0.707, 0, 0.4096]], "relaxed_in": "r²SCAN", "before_relaxation": {"source": "a guess, made by putting other elements into another crystal's structure, and relaxing or resizing it with learned potentials", "space_group": "Cm", "cell": {"a": 11.402, "b": 4.856, "c": 7.851, "beta": 133.35}, "sites": [["La", "2a", 0, 0, 0], ["La", "2a", 0.067, 0, 0.5659], ["Zn", "2a", 0.3651, 0, 0.5445], ["In", "2a", 0.3709, 0, 0.1679], ["In", "2a", 0.6821, 0, 0.9673], ["In", "2a", 0.7078, 0, 0.4102]]}}, "notes_on_the_results": {"notes": ["The relaxed crystal is itself among the listed phases, one built by analogy with a form of Sr₂ZnIn₃."]}, "run_times": {"relaxation_and_ground_state": ["The learned potential PET-MAD, first guess at the structure, which DFT may not use (6 atoms): 12 s on 4 vCPUs (Intel Xeon).", "r²SCAN single point, 8 runs (6 atoms): from 16 s (60 k-points, spin-polarised) to 56 s (240 k-points, spin-polarised, light settings) on 4 vCPUs (AMD EPYC), summing to 4.2 min.", "r²SCAN single point, 11 runs (spin-polarised): from 11 s to 37 s (both of those: 12 atoms, 120 k-points, light settings) on 16 vCPUs (AMD EPYC), summing to 4.2 min.", "r²SCAN relaxation, 2 runs (6 atoms, 256 k-points): 19 s (7 steps) and 24 s (spin-polarised, 5 steps) on 16 vCPUs (AMD EPYC).", "r²SCAN single point with band energies (6 atoms, 576 k-points, bands at 368 k-points, spin-polarised): 36 s on 16 vCPUs (AMD EPYC).", "Together these used 1.8 vCPU-hours."]}}